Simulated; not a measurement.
{"step": "Al(CH3)Cl2* → Al(CH3)Cl* + Cl*", "face": "NiAl(100)", "about": "Part of a network of reactions for the thermal atomic layer deposition of NiAl on itself. The slab was cut from the crystal at rev-vdW-DF2's lattice (a = 2.881 Å), and is 8.6 Å thick, with its lowest 57% of atoms held and Al outermost. In rev-vdW-DF2 its surface energy is 26% above that of the lowest face that was tried, (110), at chemical potentials midway between those of the film's equilibria with its two neighbouring solids. In rev-vdW-DF2's tests of this slab with Cl, CO and an adatom, a finer k-mesh than the energies' moved an energy of adsorption by up to 0.02 eV (1.4%), a wider cell (where the site was the same) by 0.007 eV (0.4%), and more held layers by 0.03 eV (1.9%), where the percentages are of those energies' mean size.", "method": "Plane-wave PAW DFT in our DFT code. rev-vdW-DF2 made the structures and vibrations, from starts that learned potentials proposed, and r²SCAN+rVV10, optB88-vdW and RPBE are single points on those structures. optB88-vdW is close kin to rev-vdW-DF2, so their agreement shows little, and RPBE has no dispersion, so it binds large fragments too weakly. A star marks what is adsorbed. Each fragment is alone in its cell on a clean face, where a film that grows is crowded and rough. Energies are electronic, with no zero-point energy unless they say so. The slab is Al48Ni36, with its lowest 48 atoms held, in a cell of 1.00 nm² by 27.5 Å, with a dipole correction. Its k-mesh is 2×2 shifted for structures and 3×3 shifted for energies, which are extrapolated from a Gaussian smearing of 0.2 eV. Each energy had a search for lower electronic states. rev-vdW-DF2's also tested for a magnet, and the other methods have spin only where it found one. Wavenumbers are with the slab held still, so by the reduced mass the stretch of a bond to one of its atoms is too low, by up to about half where that atom is much the lighter. Reactants and products are each at their lowest found, and apart, from runs that aren't among those timed here. Free molecules and solids were relaxed in rev-vdW-DF2 too, in cells and meshes of their own, and each method has one cutoff for them and the slab. Atoms count as bonded within 1.22 times the sum of their covalent radii plus 0.1 Å, and hollows of different stacking aren't told apart.", "search": "The learned potential PET-MAD began 18 scans and 40 guesses with the bonds half made, and refined the lowest, which it also tried at 24 other places. Another learned potential climbed from 32 copies of the lowest tops. DFT tried 3 of the lowest paths, and a lower one may exist. Moves between sites and conformers are taken to be faster than the step. One calculator jumped between all these structures, which is the likely cause of any warning on its trajectory's energy.", "known_errors": ["Against 15 barriers of small molecules on Ru, Rh, Ir and NiAl, derived from measurements (three are those of functionals that match molecular beams, one of them RPBE), the mean absolute error was 0.41 eV (46% of the mean size) in rev-vdW-DF2, 0.50 (55%) in r²SCAN+rVV10, 0.35 (39%) in optB88-vdW and 0.16 (18%) in RPBE. On average rev-vdW-DF2 put the 7 from the gas 0.56 eV (77%) too low, the 5 splittings on the surface 0.29 eV (31%) too low and the 3 recombinations 0.28 eV (22%) too high. In rev-vdW-DF2, 29 differences between them of over 0.2 eV (0.87 on average) were 58% off, and 86% had the right sign. So rev-vdW-DF2 missed our pass mark (0.2 eV and 25%, with differences under 50% off and 85% right in sign). RPBE met it. Trends between faces are barely tested. No measured case had a halogen, a precursor or a large ligand, or was on Mo or a silicide.", "In all 26 whole reactions that were checked against tabulated enthalpies (of metal halides, carbonyls and RuO₄), all four methods put the way from the gaseous precursor to the film too far uphill, by a mean 1.6 to 1.9 eV a molecule (47% to 57% of the mean size). Their spread doesn't show this error, and how it's shared among the steps is unknown.", "A random 162 steps were searched again on PET-MAD alone, about three times as hard and from another seed. In rev-vdW-DF2 its top was over 0.1 eV lower (about 14% of a typical barrier) in 24, and that much higher in 11. Only 10 of the lower ones were converged saddles that lead to the products, and those were at most 0.5 eV lower.", "As a test of the program alone, VASP made r²SCAN+rVV10 single points on the same structures for 1099 steps of smaller fragments without spin. Its barriers differed from our DFT code's by a mean 0.004 eV (0.6% of their mean size), and by at most 0.03."], "outcome": "The top is a saddle that was converged on DFT's forces, with a negative curvature along its mode. DFT relaxations from its two sides gave the structures before and after it. Those could stop at 0.05 eV/Å, so either may be a shelf and no true minimum.", "top_above_the_reactants_eV": {"rev-vdW-DF2": 0.24, "r²SCAN+rVV10": 0.31, "optB88-vdW": 0.24, "RPBE": 0.22, "range": "0.09 eV, 36% of their mean size (0.07 eV without RPBE)"}, "top_above_the_free_molecule_eV": {"rev-vdW-DF2": -2.33, "r²SCAN+rVV10": -2.44, "optB88-vdW": -2.4, "RPBE": -1.49, "range": "0.95 eV, 44% of their mean size (0.11 eV without RPBE)", "signs": "agree"}, "reaction_energy_eV": {"rev-vdW-DF2": 0.03, "r²SCAN+rVV10": 0.05, "optB88-vdW": 0.05, "RPBE": -0.02, "range": "0.07 eV, of values near zero (0.02 eV without RPBE)", "signs": "too near zero to tell"}, "rates": {"about": "By transition-state theory, at kT/h over the highest in free energy of the top and the two sides, with no tunnelling, diffusion or count of equivalent paths. Where two fragments meet, a constant is per site, and is to be multiplied by both coverages. The adsorbate's atoms vibrate harmonically on a rigid slab, with imaginary modes and those under 50 cm⁻¹ raised to that, which understates the entropy of what is loosely bound.", "°C": [200, 300, 400], "forward": {"rev-vdW-DF2_zero_point_change_to_the_top_eV": -0.02, "rev-vdW-DF2_prefactor_over_the_top_at_300_°C_per_s": "8.3e+12", "log10_rate_constant_per_s": {"rev-vdW-DF2": [10.5, 10.9, 11.3], "r²SCAN+rVV10": [9.8, 10.4, 10.8], "optB88-vdW": [10.6, 11.0, 11.3], "RPBE": [10.7, 11.1, 11.4], "range": [0.9, 0.7, 0.6], "range_without_RPBE": [0.8, 0.6, 0.5]}}, "backward": {"rev-vdW-DF2_zero_point_change_to_the_top_eV": -0.01, "rev-vdW-DF2_prefactor_over_the_top_at_300_°C_per_s": "5.1e+12", "log10_rate_constant_per_s": {"rev-vdW-DF2": [10.4, 10.9, 11.1], "r²SCAN+rVV10": [10.0, 10.5, 10.8], "optB88-vdW": [10.8, 11.1, 11.4], "RPBE": [10.2, 10.6, 10.9], "range": [0.8, 0.6, 0.6], "range_without_RPBE": [0.8, 0.6, 0.6]}}, "from_the_gas": {"about": "Of an ideal gas that is trapped at every collision, and then either leaves or takes this step, on 15 sites a nm².", "collisions_per_site_and_s_at_10_Pa": [7600.0, 6900.0, 6400.0], "log10_chance_per_collision": {"rev-vdW-DF2": [0.0, 0.0, 0.0], "r²SCAN+rVV10": [0.0, 0.0, 0.0], "optB88-vdW": [0.0, 0.0, 0.0], "RPBE": [0.0, 0.0, 0.0], "range": [0.0, 0.0, 0.0], "range_without_RPBE": [0.0, 0.0, 0.0]}}}, "in_rev-vdW-DF2": {"apart": {"Al(CH3)Cl2*": "Al to 1 Al; Cl to 1 Al (×2)", "Al(CH3)Cl*": "Al to 2 Al; Cl to 1 Al", "Cl*": "Cl to 2 Al"}, "along_the_path": {"before": {"eV_against_the_top_on_the_structures_mesh": -0.25, "parting_Al1–Cl6_Å": 2.4, "bonded": "Al to 1 Al; Cl to 1 Al (×2)"}, "top": {"eV_against_the_top_on_the_structures_mesh": 0.0, "parting_Al1–Cl6_Å": 3.27, "bonded": "Al to 1 Al; Cl to 1 Al (×2)"}, "after": {"eV_against_the_top_on_the_structures_mesh": -0.13, "parting_Al1–Cl6_Å": 4.32, "bonded": "Al to 2 Al; Cl to 1 Al (×2)"}}, "at_the_top": {"bonds_to_the_slab_Å": {"Al1–Al(s)": [2.51], "Cl6–Al(s)": [2.21], "Cl7–Al(s)": [2.35]}, "own_bonds_Å": {"Al1–C2": 1.96, "C2–H3": 1.1, "C2–H4": 1.1, "C2–H5": 1.1, "Al1–Cl7": 2.37}, "bader_charge_e": -1.48, "bader_charges_e": {"Al1": 0.95, "C2": -0.73, "H3": 0.01, "H4": 0.01, "H5": 0.02, "Cl6": -0.85, "Cl7": -0.89}, "work_function_eV": {"clean": 4.22, "with_it": 4.39}, "largest_move_of_a_slab_atom_Å": 0.12, "wavenumbers_cm-1": "84i 60 63 69 76 92 97 118 195 220 270 285 621 637 660 1170 1393 1398 2936 3015 3021", "structure_Å": "Al1 0.00 0.00 2.37; C2 -0.58 -0.02 4.24; H3 -1.57 0.45 4.35; H4 -0.65 -1.05 4.62; H5 0.14 0.53 4.87; Cl6 1.51 2.90 2.32; Cl7 2.17 -0.96 2.36; Al(s) -0.17 0.67 -0.03; Al(s) 1.49 3.02 0.11; Al(s) 2.29 -0.90 0.02"}}, "notes": ["No barrier was sought between the gas and its adsorbed state."], "run_times": ["a search for a fragment's poses with the learned potential PET-MAD (91 atoms): 399 s on 16 vCPUs (AMD EPYC).", "a search for a step's saddles with the learned potential PET-MAD (91 atoms): 1,077 s on 16 vCPUs (Intel Xeon).", "rev-vdW-DF2 search for a saddle and its ends in our DFT code, with the learned potential PET-MAD choosing the steps, 2 runs (91 atoms): 795 to 1,168 s each on 16 vCPUs (Intel Xeon).", "rev-vdW-DF2 relaxation of a slab in our DFT code (84 atoms): 53 s on 16 vCPUs (Intel Xeon).", "rev-vdW-DF2 single point on a slab in our DFT code, with a search for lower electronic states, 3 runs (84 to 91 atoms): 37 to 256 s each on 16 vCPUs (AMD EPYC, Intel Xeon).", "r²SCAN+rVV10 single point on a slab in our DFT code, with a search for lower electronic states, 2 runs (84 to 91 atoms): 130 to 273 s each on 16 vCPUs (AMD EPYC, Intel Xeon).", "optB88-vdW single point on a slab in our DFT code, with a search for lower electronic states, 2 runs (84 to 91 atoms): 64 to 73 s each on 16 vCPUs (Intel Xeon).", "RPBE single point on a slab in our DFT code, with a search for lower electronic states, 2 runs (84 to 91 atoms): 44 to 80 s each on 16 vCPUs (Intel Xeon).", "searches for saddles and their ends with a learned potential, and not DFT (91 atoms): 11 s on one shared H100.", "rev-vdW-DF2 force constants of an adsorbate by finite differences in our DFT code, 2 runs (91 atoms): 387 to 744 s each on 16 vCPUs (Intel Xeon)."]}